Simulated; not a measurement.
{"formula": "MgIrGa4", "space_group": "C2/m", "property": "plasma frequency and Fermi velocity", "method": {"name": "r²SCAN", "program": "The DFT code and BoltzTraP2 26.3.1", "known_error": "In our tests on 28 metals, its plasma frequencies missed the measured ones by 13% in the median and were mostly too high, most of all in the magnets Fe and FeSn, at 1.7 and 2.6 times the measured."}, "notes": ["BoltzTraP2 interpolated the bands from 2101 irreducible k-points. The sums over the Fermi surface are at 300 K, without spin–orbit coupling. The plasma frequency is Drude's, unscreened. All electrons are taken to have one mean free path λ, which isn't calculated. Correlations that make electrons heavier are left out."], "values": {"plasma_frequency_eV": 4.72, "rms_fermi_velocity_1e5_m_per_s": 7.7, "resistivity_times_mean_free_path_1e-16_ohm_m2": 18.3, "lowest_plasma_frequency_eV": 2.97, "highest_plasma_frequency_eV": 5.71, "resistivity_times_mean_free_path_along_best_axis_1e-16_ohm_m2": 12.6, "resistivity_times_mean_free_path_along_worst_axis_1e-16_ohm_m2": 43.5}, "structure": {"cell": {"a": 12.779, "b": 4.33, "c": 7.492, "beta": 100.84}, "sites": [["Mg", "4i", 0.1454, 0, 0.7318], ["Ir", "2a", 0, 0, 0], ["Ir", "2d", 0, 0.5, 0.5], ["Ga", "4i", 0.0747, 0, 0.3481], ["Ga", "4i", 0.2087, 0, 0.0926], ["Ga", "4i", 0.2959, 0, 0.4568], ["Ga", "4i", 0.4679, 0, 0.1538]], "relaxed_in": "r²SCAN", "starting_structure": "a calculated one from the Alexandria database"}, "ground_state": {"method": "r²SCAN", "program": "dft", "energy_above_hull_meV_per_atom": 89, "magnetic_order": "none"}, "notes_on_the_results": {"notes": ["The plasma frequency is 5.71 eV along b, 5.04 along c and 2.97 normal to the bc plane, with a root mean square of 4.72. On their own k-mesh, these sums have 0.24 states per eV and atom at the Fermi level.", "The resistivity times λ is 12.6 × 10⁻¹⁶ Ω m² along b, 16.2 along c and 43.5 normal to the bc plane, with a harmonic mean of 18.3."]}, "run_times": {"this_property": ["r²SCAN single point with band energies, 8 runs (12 atoms, 240 k-points): from 17 s (bands at 121 k-points) to 52 s (bands at 1,051 k-points) on 16 vCPUs (Intel Xeon), summing to 4.8 min.", "BoltzTraP2, band interpolation and Boltzmann transport, 4 runs (12 atoms, 7 bands): from 6 s (121 irreducible k-points) to 34 s (2,101 irreducible k-points) on 4 vCPUs (AMD EPYC), summing to 53 s.", "Together these used 80 vCPU-minutes."]}}